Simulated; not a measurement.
{"formula": "Y2Mo3O12", "space_group": "Pba2", "property": "doping limits", "method": {"name": "r²SCAN supercells of the charged native defects, at one k-point, corrected for their size, and set against HSE06's band edges", "program": "VASP 6.6.1, with our DFT code for the band edges and the permittivity, and pydefect 0.10.1 for the correction", "known_error": "Where two crystals' limits differed by 0.75 eV or more, the one with the lower value had reached the higher measured carrier density in 26 of 26 p-type pairs, mostly against three oxides, and 36 of 47 n-type ones, and in wide gaps the limits can be too hopeful by 0.7 eV or more."}, "notes": ["The limits are from vacancies of Y, Mo and O; the vacancy of a whole MoO₄ ion; interstitial Y, Mo and O; the antisites O on Y, O on Mo, Y on O, Mo on O, Mo on Y and Y on Mo. Of the sites of O, only three were calculated. Net charges are in brackets, with any spin. With its electrons paired, each is taken at its usual charges, or, if it has none, at growing charges of both signs, up to one that is too great for it, and beyond 4 only as far as its ions' full charges lead. Unpaired electrons are tried where one of those states has a level for them. A listed state needn't be the defect's stable one anywhere in the gap, and at a high charge may include carriers that the host traps beside it. No molecular ion was calculated as an interstitial. The supercell has 68 atoms, and its images lie 10.3 Å apart. There, at one mean-value k-point, away from Γ, VASP relaxed 143 defect structures with PBEsol, and then, with r²SCAN, each defect's best at each charge that it held. A relaxation stops, often at its first step in the second functional, once it is predicted to gain under 4 meV more in the first or 8 meV in the second, and that gain is counted. One that runs out of steps may have up to 50 meV left. The size correction (after Kumagai and Oba) uses a static permittivity of 8.2 to 8.4 by axis.", "A limit is the Fermi level at which the first of these native defects costs nothing, and says nothing of whether a dopant dissolves or is shallow.", "Aligned by the mean electrostatic potential, HSE06's valence-band top lies 0.70 eV below r²SCAN's, and its conduction-band bottom 0.36 eV above r²SCAN's, whose gap is 3.97 eV with the supercell's settings. HSE06 can make a gap this wide too narrow, and both limits too hopeful. In our tests the limits were up to 0.7 eV too hopeful in main-group oxides and nitrides, and the gaps fell shortest in salts, while those of titanates and a tantalate were about right. The chemical potentials are bounded by the crystal's competing phases, calculated in our DFT code with r²SCAN at 0 K, and by O₂ at 1000 K and 1 bar, with free energies from CODATA and the NIST-JANAF tables. Any lower form of its own formula is ignored.", "The remaining notes are on the crystal's structure and ground state.", "A real form can lie above another if it is made at high pressure or temperature. DFT can also misrank two forms, as r²SCAN puts rutile above anatase, and hcp Co above bcc.", "In a wide-gap oxide of Ti, V, Nb, Ta, Mo or W, the gap in r²SCAN is typically 0 to 15% below the measured edge of absorption, by our tests."], "caution": "The crystal's structure or ground state is in some doubt; see the notes after the results.", "structure": {"cell": {"a": 10.319, "b": 10.353, "c": 10.601}, "sites": [["Y", "4c", 0.0067, 0.1876, 0], ["Y", "4c", 0.1878, 0.5038, 0.4744], ["Mo", "4c", 0.0026, 0.7937, 0.38], ["Mo", "4c", 0.205, 0.5119, 0.0936], ["Mo", "4c", 0.2422, 0.7563, 0.7368], ["O", "4c", 0.0065, 0.3726, 0.4284], ["O", "4c", 0.0224, 0.1951, 0.2166], ["O", "4c", 0.1188, 0.1168, 0.4566], ["O", "4c", 0.1141, 0.3854, 0.0278], ["O", "4c", 0.122, 0.8291, 0.8306], ["O", "4c", 0.1279, 0.9945, 0.0476], ["O", "4c", 0.1446, 0.1807, 0.837], ["O", "4c", 0.1546, 0.665, 0.0419], ["O", "4c", 0.1589, 0.8475, 0.4185], ["O", "4c", 0.1695, 0.6421, 0.6363], ["O", "4c", 0.1823, 0.3746, 0.6427], ["O", "4c", 0.1921, 0.5105, 0.2583]], "relaxed_in": "r²SCAN", "starting_structure": "a measured one from the Crystallography Open Database"}, "values": {"host_band_gap_eV": 5.03, "p_type_limit_above_valence_band_eV": 1.8, "n_type_limit_below_conduction_band_eV": null, "growth_for_these_limits": "the best for each doping"}, "ground_state": {"method": "r²SCAN", "program": "our DFT code", "energy_above_hull_meV_per_atom": 7, "magnetic_order": "none"}, "notes_on_the_results": {"notes": ["p-type limit: 1.80 eV, counted from the valence-band top into the gap. With the Fermi level there, the MoO₄ vacancy (2+) costs nothing. This is in the growth that favours p-type doping most, with chemical potentials, counted from the elements at 0 K, of −8.81 eV for Y, −5.15 eV for Mo and −1.10 eV for O, in equilibrium with O₂ gas at 1000 K and 1 bar and solid Y₂Mo₄O₁₅ from the Materials Project.", "In that growth, with the Fermi level at the valence-band top, the formation energies, in the order in which the donors would pin it, are −3.61 eV for the MoO₄ vacancy (2+), −5.04 eV for interstitial Y (3+), −2.82 eV for the O vacancy (2+), −3.24 eV for Mo on Y (3+), −1.95 eV for Mo on Y (2+, spin 1/2), −4.24 eV for Y on O (5+), −2.94 eV for Y on O (4+, spin 1/2), −1.11 eV for Y on O (3+), −1.05 eV for Mo on O (4+), 0.08 eV for the O vacancy (+, spin 1/2), 1.17 eV for Mo on O (3+, spin 1/2), 1.02 eV for the MoO₄ vacancy (+, spin 1/2), 2.30 eV for Y on O (2+, spin 1/2), 5.34 eV for O on Mo (+, spin 1/2), 6.46 eV for Y on O (+, spin 1), 6.67 eV for O on Y (+) and 8.10 eV for Mo on O (+, spin 1/2). For interstitial Mo (6+), O on Y (3+), O on Mo (2+), O on Mo (4+), O on Mo (3+), a lower form of Y on O (5+), a lower form of Y on O (4+, spin 1/2), Mo on O (2+), Mo on O (6+), Mo on O (8+) and Mo on O (5+) there is only a rough estimate from PBEsol, by which each would pin the Fermi level later. Around the MoO₄ vacancy (2+), its 4 nearest Y (at first 3.85 Å away) move about 0.25 Å outwards, and its 4 nearest Mo (at first 4.54 to 4.66 Å away) move about 0.2 Å inwards, counted from where the ion's middle was.", "n-type limit: not settled, since a calculation gave no energy for the Mo vacancy (6−) and O on Y (5−), which might pin first. The structures that did settle put it at 0.17 eV or more, counted from the conduction-band bottom into the gap. With the Fermi level at that value, interstitial O (2−) costs nothing. This is with chemical potentials, counted from the elements at 0 K, of −6.54 eV for Y, −1.59 eV for Mo and −2.37 eV for O, in equilibrium with solid Y₂MoO₆ from the Materials Project and solid MoO₂ from the Materials Project.", "In that growth, with the Fermi level at the conduction-band bottom, the formation energies, in the order in which the acceptors would pin it, are −0.34 eV for interstitial O (2−), −0.19 eV for the Y vacancy (3−), 1.81 eV for Y on Mo (3−), 4.47 eV for O on Y (3−), 3.08 eV for the Y vacancy (2−, spin 1/2), 1.84 eV for interstitial O (−, spin 1/2), 5.18 eV for O on Y (2−, spin 1/2), 7.56 eV for Mo on O (2−), 9.80 eV for O on Mo (2−, spin 1), 7.09 eV for Mo on O (−, spin 1/2), 7.86 eV for O on Y (−), 8.79 eV for Y on O (−) and 12.07 eV for O on Mo (−, spin 3/2). Where a defect costs more at a greater charge, by these energies it never takes that charge with the Fermi level in the gap. For O on Y (4−), O on Mo (4−), O on Mo (6−), O on Mo (3−), Y on Mo (2−) and a lower form of Mo on O (2−) there is only a rough estimate from PBEsol, by which each would pin the Fermi level later. Interstitial O (2−) has 2 Mo at 1.91 to 2.25 Å and 1 Y at 2.27 Å, and one O atom has moved 1.1 Å away from it.", "O on Mo (8−), Y on O (3−), Y on O (2−), Mo on O (4−) and Mo on O (3−) are left out, since each doesn't hold that charge here, and gives electrons to the conduction band or to distant atoms. Whether a defect holds a charge was tested only in PBEsol or r²SCAN, so a state that is left out might be held with the Fermi level between r²SCAN's band edge and HSE06's. One of the runs for each of O on Mo (2+) and O on Y (4−) gave no usable energy, so a cheaper form may have been missed. A hole or an electron in a wide orbital that is made of a band's own states is taken to move with that band's edge from r²SCAN to HSE06. The formation energies above include that change, which is 0.36 eV for the MoO₄ vacancy (+, spin 1/2).", "The remaining notes are on the crystal's structure and ground state.", "The crystal lies 7 meV per atom above another structure of this formula, one built by analogy with a form of Sm₂Mo₃O₁₂, in space group C2/c."]}, "run_times": {"this_property": ["Our DFT code, r²SCAN single point (68 atoms, 3×3×3 k-mesh): 26 s on 16 vCPUs (AMD EPYC).", "Our DFT code, HSE06 single point with band energies (68 atoms, 4 k-points, bands at 2 k-points): 5.6 min on 32 vCPUs (AMD EPYC).", "Our DFT code, r²SCAN single point with band energies (68 atoms, 3×3×3 k-mesh, bands at 4 k-points): 28 s on 16 vCPUs (AMD EPYC).", "Our DFT code, r²SCAN DFPT Γ-point phonons, permittivity and Born charges with their ground state (68 atoms, 3×3×3 k-mesh, further k-points of its own for the field's response): 20 min on 16 vCPUs (AMD EPYC).", "pydefect, finite-size charge corrections, 177 runs: 2 to 4 s each on 4 vCPUs, summing to 6.9 min.", "Its runs, timed or not, include those on the perfect crystal, and any on an element, but not those behind its hull of competing phases."]}}